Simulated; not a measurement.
{"material": "amorphous Sr₀.₈Zr₀.₂O₁.₂ on GaN", "family": "amorphous insulators on GaN and silicon carbide", "design": {"channel": "GaN", "host": "Sr", "guest": "Zr", "share": 0.2, "nitrogen": 0}, "what": "one periodic stack of amorphous Sr₀.₈Zr₀.₂O₁.₂ and GaN(0001), with two interfaces", "formula": "Ga120Sr40Zr10H18N120O69", "method": "Quenched from the melt with the learned potential PET-MAD, and partly relaxed in r²SCAN with the channel's inner planes held. The barriers use this stack's line-up, HSE06 edges for the channel, and dielectric-dependent PBE0 edges for the vibrating glass. The channel is two mirrored halves, whose backs are capped with hydrogen and face each other across a gap.", "check_against_measurements": {"summary": "Barriers for holes were compared with 18 photoemission values from three groups, mostly of simple oxides on GaN. A change of insulator within one group's values was 0.63 eV off, against 1.03 eV for predicting no change, but among the metal oxides alone it was hardly better than predicting no change. Barriers for electrons failed the same check (1.6 eV off, no better than no change), and oxynitrides, the interface's own dipole and the other properties are unchecked.", "properties": {"barrier for holes": {"bar": "missed, with an error in a change of 0.63 eV, where 0.5 was allowed and predicting no change gives 1.03", "least_change_taken_as_resolved": "0.65 eV"}}, "failed": {"barrier for electrons": "an error in a change of 1.63 eV, against a bar of 0.50 and 1.60 for predicting no change"}}, "known_limit": "Against 12 measured cases on GaN and SiC, ten of this method's conduction edges were within about 0.8 eV, as often high as low. MgO's was about 3 eV too low, and that of an oxide of Al and Ti 1.5 eV too high. So a change in the barrier for electrons between insulators was no better than predicting none.", "caveats": ["By our own rule, a cell is partly crystallised if its cations' strongest Bragg peak is over half a perfect crystal's. Glassy ones have 0.15 to 0.4 of it, and some lie between.", "The hybrid's gaps of these glasses can miss those of real films by about 2 eV either way. Silica's is 9.9 eV against a measured 8.9 (Afanas'ev and Stesmans, 2000), and MgO's barriers on GaN are 2.3 eV for holes and 0.1 for electrons, against a measured 1.2 and 2.8 (Supardan and colleagues, 2019)."], "quench_ps": 13.8, "partly_crystallised": false, "strongest_bragg_peak_of_the_cations": 0.41, "barriers_ev": {"electrons": 2.006, "holes": -0.366}, "r2scan_gap_at_one_k_point_ev": 1.081, "largest_force_left_ev_angstrom": 0.192, "structure_from_learned_potential": {"lattice_angstrom": [[9.567, 5.524, 0.0], [-9.567, 5.524, 0.0], [0.0, 0.0, 51.251]], "sites_fractional": [["Ga", 0.9997, 0.5034, 0.5509], ["Ga", 0.1623, 0.8332, 0.5392], ["Ga", 0.0018, 0.0158, 0.5512], ["Ga", 0.168, 0.3355, 0.5405], ["Ga", 0.3333, 0.6772, 0.5505], ["Ga", 0.3382, 0.1659, 0.5506], ["Ga", 0.4913, 0.497, 0.5481], ["Ga", 0.6611, 0.8261, 0.5488], ["Ga", 0.5023, 0.0003, 0.5475], ["Ga", 0.6746, 0.3362, 0.5517], ["Ga", 0.8203, 0.6603, 0.5503], ["Ga", 0.8255, 0.1602, 0.5372], ["N", 0.1632, 0.6653, 0.5348], ["N", 0.3338, 0.9998, 0.5347], ["N", 0.1723, 0.1693, 0.5351], ["N", 0.328, 0.508, 0.5346], ["N", 0.5007, 0.834, 0.5348], ["N", 0.5034, 0.3323, 0.537], ["N", 0.6598, 0.6622, 0.5347], ["N", 0.83, 0.9941, 0.5348], ["N", 0.6635, 0.1694, 0.5336], ["N", 0.8365, 0.5032, 0.5362], ["N", 0.9943, 0.8387, 0.5383], ["N", 0.9964, 0.3314, 0.5352], ["Ga", 0.1669, 0.6639, 0.4964], ["Ga", 0.3359, 0.0025, 0.4962], ["Ga", 0.168, 0.1648, 0.4966], ["Ga", 0.3358, 0.5038, 0.4963], ["Ga", 0.5003, 0.8331, 0.4972], ["Ga", 0.5013, 0.3335, 0.4983], ["Ga", 0.6656, 0.6658, 0.4972], ["Ga", 0.8324, 0.9953, 0.4961], ["Ga", 0.6628, 0.1678, 0.4956], ["Ga", 0.8331, 0.5, 0.4982], ["Ga", 0.9957, 0.833, 0.4971], ["Ga", 0.0007, 0.336, 0.4954], ["N", 0.0, 0.5, 0.4843], ["N", 0.1667, 0.8333, 0.4843], ["N", 0.0, 0.0, 0.4843], ["N", 0.1667, 0.3333, 0.4843], ["N", 0.3333, 0.6667, 0.4843], ["N", 0.3333, 0.1667, 0.4843], ["N", 0.5, 0.5, 0.4843], ["N", 0.6667, 0.8333, 0.4843], ["N", 0.5, 0.0, 0.4843], ["N", 0.6667, 0.3333, 0.4843], ["N", 0.8333, 0.6667, 0.4843], ["N", 0.8333, 0.1667, 0.4843], ["Ga", 0.0, 0.5, 0.4461], ["Ga", 0.1667, 0.8333, 0.4461], ["Ga", 0.0, 0.0, 0.4461], ["Ga", 0.1667, 0.3333, 0.4461], ["Ga", 0.3333, 0.6667, 0.4461], ["Ga", 0.3333, 0.1667, 0.4461], ["Ga", 0.5, 0.5, 0.4461], ["Ga", 0.6667, 0.8333, 0.4461], ["Ga", 0.5, 0.0, 0.4461], ["Ga", 0.6667, 0.3333, 0.4461], ["Ga", 0.8333, 0.6667, 0.4461], ["Ga", 0.8333, 0.1667, 0.4461], ["N", 0.1667, 0.6667, 0.4336], ["N", 0.3333, 1.0, 0.4336], ["N", 0.1667, 0.1667, 0.4336], ["N", 0.3333, 0.5, 0.4336], ["N", 0.5, 0.8333, 0.4336], ["N", 0.5, 0.3333, 0.4336], ["N", 0.6667, 0.6667, 0.4336], ["N", 0.8333, 1.0, 0.4336], ["N", 0.6667, 0.1667, 0.4336], ["N", 0.8333, 0.5, 0.4336], ["N", 0.0, 0.8333, 0.4336], ["N", 1.0, 0.3333, 0.4336], ["Ga", 0.1667, 0.6667, 0.3954], ["Ga", 0.3333, 1.0, 0.3954], ["Ga", 0.1667, 0.1667, 0.3954], ["Ga", 0.3333, 0.5, 0.3954], ["Ga", 0.5, 0.8333, 0.3954], ["Ga", 0.5, 0.3333, 0.3954], ["Ga", 0.6667, 0.6667, 0.3954], ["Ga", 0.8333, 1.0, 0.3954], ["Ga", 0.6667, 0.1667, 0.3954], ["Ga", 0.8333, 0.5, 0.3954], ["Ga", 0.0, 0.8333, 0.3954], ["Ga", 1.0, 0.3333, 0.3954], ["N", 0.0, 0.5, 0.3829], ["N", 0.1667, 0.8333, 0.3829], ["N", 0.0, 0.0, 0.3829], ["N", 0.1667, 0.3333, 0.3829], ["N", 0.3333, 0.6667, 0.3829], ["N", 0.3333, 0.1667, 0.3829], ["N", 0.5, 0.5, 0.3829], ["N", 0.6667, 0.8333, 0.3829], ["N", 0.5, 0.0, 0.3829], ["N", 0.6667, 0.3333, 0.3829], ["N", 0.8333, 0.6667, 0.3829], ["N", 0.8333, 0.1667, 0.3829], ["Ga", 0.0, 0.5, 0.3447], ["Ga", 0.1667, 0.8333, 0.3447], ["Ga", 0.0, 0.0, 0.3447], ["Ga", 0.1667, 0.3333, 0.3447], ["Ga", 0.3333, 0.6667, 0.3447], ["Ga", 0.3333, 0.1667, 0.3447], ["Ga", 0.5, 0.5, 0.3447], ["Ga", 0.6667, 0.8333, 0.3447], ["Ga", 0.5, 0.0, 0.3447], ["Ga", 0.6667, 0.3333, 0.3447], ["Ga", 0.8333, 0.6667, 0.3447], ["Ga", 0.8333, 0.1667, 0.3447], ["N", 0.1667, 0.6667, 0.3323], ["N", 0.3333, 1.0, 0.3323], ["N", 0.1667, 0.1667, 0.3323], ["N", 0.3333, 0.5, 0.3323], ["N", 0.5, 0.8333, 0.3323], ["N", 0.5, 0.3333, 0.3323], ["N", 0.6667, 0.6667, 0.3323], ["N", 0.8333, 1.0, 0.3323], ["N", 0.6667, 0.1667, 0.3323], ["N", 0.8333, 0.5, 0.3323], ["N", 0.0, 0.8333, 0.3323], ["N", 1.0, 0.3333, 0.3323], ["H", 0.3333, 1.0, 0.3124], ["H", 0.1667, 0.1667, 0.3124], ["H", 0.3333, 0.5, 0.3124], ["H", 0.5, 0.8333, 0.3124], ["H", 0.6667, 0.6667, 0.3124], ["H", 0.6667, 0.1667, 0.3124], ["H", 0.8333, 0.5, 0.3124], ["H", 0.0, 0.8333, 0.3124], ["H", 1.0, 0.3333, 0.3124], ["Ga", 0.002, 0.4959, 0.9998], ["Ga", 0.1686, 0.8337, 0.0077], ["Ga", 0.0051, 0.0067, 0.9981], ["Ga", 0.1793, 0.3312, 0.9985], ["Ga", 0.3362, 0.673, 0.9959], ["Ga", 0.3311, 0.1572, 0.9978], ["Ga", 0.5025, 0.4993, 0.0054], ["Ga", 0.6705, 0.832, 0.9977], ["Ga", 0.5101, 0.9998, 0.9971], ["Ga", 0.672, 0.3394, 0.9995], ["Ga", 0.8475, 0.6667, 0.9985], ["Ga", 0.8377, 0.1688, 0.009], ["N", 0.1683, 0.6645, 0.0123], ["N", 0.3421, 0.9979, 0.0124], ["N", 0.172, 0.1648, 0.0128], ["N", 0.3378, 0.5071, 0.0116], ["N", 0.5039, 0.8319, 0.0113], ["N", 0.4975, 0.3278, 0.0117], ["N", 0.6756, 0.6653, 0.0111], ["N", 0.835, 0.9985, 0.0128], ["N", 0.6694, 0.1707, 0.0126], ["N", 0.839, 0.5002, 0.0133], ["N", 0.0031, 0.8396, 0.0128], ["N", 0.0111, 0.333, 0.0129], ["Ga", 0.1674, 0.6645, 0.051], ["Ga", 0.3367, 0.0022, 0.051], ["Ga", 0.1673, 0.1663, 0.0502], ["Ga", 0.3325, 0.5014, 0.0505], ["Ga", 0.5001, 0.8329, 0.0494], ["Ga", 0.4991, 0.331, 0.0507], ["Ga", 0.6693, 0.6681, 0.0505], ["Ga", 0.8335, 0.997, 0.0513], ["Ga", 0.6642, 0.1668, 0.0513], ["Ga", 0.834, 0.5003, 0.0507], ["Ga", 0.9985, 0.8343, 0.0513], ["Ga", 0.004, 0.3357, 0.0515], ["N", 0.0, 0.5, 0.0632], ["N", 0.1667, 0.8333, 0.0632], ["N", 0.0, 0.0, 0.0632], ["N", 0.1667, 0.3333, 0.0632], ["N", 0.3333, 0.6667, 0.0632], ["N", 0.3333, 0.1667, 0.0632], ["N", 0.5, 0.5, 0.0632], ["N", 0.6667, 0.8333, 0.0632], ["N", 0.5, 0.0, 0.0632], ["N", 0.6667, 0.3333, 0.0632], ["N", 0.8333, 0.6667, 0.0632], ["N", 0.8333, 0.1667, 0.0632], ["Ga", 0.0, 0.5, 0.1013], ["Ga", 0.1667, 0.8333, 0.1013], ["Ga", 0.0, 0.0, 0.1013], ["Ga", 0.1667, 0.3333, 0.1013], ["Ga", 0.3333, 0.6667, 0.1013], ["Ga", 0.3333, 0.1667, 0.1013], ["Ga", 0.5, 0.5, 0.1013], ["Ga", 0.6667, 0.8333, 0.1013], ["Ga", 0.5, 0.0, 0.1013], ["Ga", 0.6667, 0.3333, 0.1013], ["Ga", 0.8333, 0.6667, 0.1013], ["Ga", 0.8333, 0.1667, 0.1013], ["N", 0.1667, 0.6667, 0.1138], ["N", 0.3333, 1.0, 0.1138], ["N", 0.1667, 0.1667, 0.1138], ["N", 0.3333, 0.5, 0.1138], ["N", 0.5, 0.8333, 0.1138], ["N", 0.5, 0.3333, 0.1138], ["N", 0.6667, 0.6667, 0.1138], ["N", 0.8333, 1.0, 0.1138], ["N", 0.6667, 0.1667, 0.1138], ["N", 0.8333, 0.5, 0.1138], ["N", 0.0, 0.8333, 0.1138], ["N", 1.0, 0.3333, 0.1138], ["Ga", 0.1667, 0.6667, 0.152], ["Ga", 0.3333, 1.0, 0.152], ["Ga", 0.1667, 0.1667, 0.152], ["Ga", 0.3333, 0.5, 0.152], ["Ga", 0.5, 0.8333, 0.152], ["Ga", 0.5, 0.3333, 0.152], ["Ga", 0.6667, 0.6667, 0.152], ["Ga", 0.8333, 1.0, 0.152], ["Ga", 0.6667, 0.1667, 0.152], ["Ga", 0.8333, 0.5, 0.152], ["Ga", 0.0, 0.8333, 0.152], ["Ga", 1.0, 0.3333, 0.152], ["N", 0.0, 0.5, 0.1645], ["N", 0.1667, 0.8333, 0.1645], ["N", 0.0, 0.0, 0.1645], ["N", 0.1667, 0.3333, 0.1645], ["N", 0.3333, 0.6667, 0.1645], ["N", 0.3333, 0.1667, 0.1645], ["N", 0.5, 0.5, 0.1645], ["N", 0.6667, 0.8333, 0.1645], ["N", 0.5, 0.0, 0.1645], ["N", 0.6667, 0.3333, 0.1645], ["N", 0.8333, 0.6667, 0.1645], ["N", 0.8333, 0.1667, 0.1645], ["Ga", 0.0, 0.5, 0.2027], ["Ga", 0.1667, 0.8333, 0.2027], ["Ga", 0.0, 0.0, 0.2027], ["Ga", 0.1667, 0.3333, 0.2027], ["Ga", 0.3333, 0.6667, 0.2027], ["Ga", 0.3333, 0.1667, 0.2027], ["Ga", 0.5, 0.5, 0.2027], ["Ga", 0.6667, 0.8333, 0.2027], ["Ga", 0.5, 0.0, 0.2027], ["Ga", 0.6667, 0.3333, 0.2027], ["Ga", 0.8333, 0.6667, 0.2027], ["Ga", 0.8333, 0.1667, 0.2027], ["N", 0.1667, 0.6667, 0.2152], ["N", 0.3333, 1.0, 0.2152], ["N", 0.1667, 0.1667, 0.2152], ["N", 0.3333, 0.5, 0.2152], ["N", 0.5, 0.8333, 0.2152], ["N", 0.5, 0.3333, 0.2152], ["N", 0.6667, 0.6667, 0.2152], ["N", 0.8333, 1.0, 0.2152], ["N", 0.6667, 0.1667, 0.2152], ["N", 0.8333, 0.5, 0.2152], ["N", 0.0, 0.8333, 0.2152], ["N", 1.0, 0.3333, 0.2152], ["H", 0.3333, 1.0, 0.2351], ["H", 0.1667, 0.1667, 0.2351], ["H", 0.3333, 0.5, 0.2351], ["H", 0.5, 0.8333, 0.2351], ["H", 0.6667, 0.6667, 0.2351], ["H", 0.6667, 0.1667, 0.2351], ["H", 0.8333, 0.5, 0.2351], ["H", 0.0, 0.8333, 0.2351], ["H", 1.0, 0.3333, 0.2351], ["Zr", 0.0153, 0.9934, 0.8208], ["O", 0.172, 0.0709, 0.7931], ["O", 0.1378, 0.9597, 0.6422], ["Sr", 0.352, 0.88, 0.7233], ["Sr", 0.3109, 0.0694, 0.8752], ["Sr", 0.3416, 0.3236, 0.8125], ["O", 0.5377, 0.751, 0.8653], ["O", 0.347, 0.0136, 0.6846], ["Sr", 0.8491, 0.186, 0.6608], ["O", 0.9193, 0.0089, 0.6723], ["O", 0.1747, 0.7881, 0.7606], ["O", 0.5554, 0.6384, 0.8128], ["Sr", 0.5811, 0.4667, 0.6705], ["Sr", 0.0065, 0.7175, 0.8691], ["O", 0.634, 0.471, 0.7225], ["O", 0.0921, 0.6913, 0.6345], ["O", 0.531, 0.0207, 0.5822], ["Sr", 0.057, 0.2548, 0.7622], ["Zr", 0.8612, 0.3701, 0.8867], ["O", 0.0709, 0.2311, 0.9195], ["O", 0.8639, 0.5144, 0.7723], ["Zr", 0.8508, 0.4977, 0.9416], ["O", 0.6588, 0.2762, 0.8786], ["O", 0.8188, 0.1098, 0.7593], ["Sr", 0.2156, 0.5742, 0.6216], ["O", 0.7538, 0.6734, 0.6362], ["O", 0.679, 0.3751, 0.9649], ["Sr", 0.347, 0.7058, 0.8331], ["Sr", 0.2202, 0.8876, 0.6029], ["Sr", 0.8993, 0.2384, 0.5965], ["O", 0.7766, 0.6358, 0.5848], ["O", 0.6516, 0.8087, 0.5845], ["O", 0.741, 0.6099, 0.8568], ["Sr", 0.1581, 0.4699, 0.9359], ["O", 0.9903, 0.4604, 0.9652], ["O", 0.317, 0.6875, 0.9606], ["Sr", 0.855, 0.8158, 0.9346], ["Sr", 0.8846, 0.7789, 0.6753], ["Sr", 0.1739, 0.1079, 0.6846], ["O", 0.4939, 0.6927, 0.6275], ["O", 0.3632, 0.2463, 0.9139], ["O", 0.6911, 0.8369, 0.963], ["Sr", 0.9972, 0.5878, 0.7333], ["Sr", 0.8192, 0.9965, 0.7187], ["Sr", 0.2616, 0.5046, 0.7], ["O", 0.8046, 0.939, 0.8347], ["O", 0.4521, 0.8448, 0.7944], ["O", 0.2233, 0.3317, 0.9644], ["O", 0.9096, 0.8079, 0.8017], ["Zr", 0.2129, 0.8315, 0.6643], ["O", 0.4345, 0.4821, 0.5817], ["O", 0.3384, 0.733, 0.5841], ["O", 0.1083, 0.9716, 0.9163], ["Sr", 0.2419, 0.8757, 0.9397], ["Sr", 0.5411, 0.1966, 0.6176], ["O", 0.7966, 0.2503, 0.8127], ["O", 0.449, 0.7105, 0.7252], ["Sr", 0.3654, 0.0056, 0.7879], ["O", 0.1183, 0.4629, 0.7367], ["O", 0.2066, 0.8075, 0.8399], ["O", 0.4011, 0.9065, 0.632], ["O", 0.9323, 0.4801, 0.8507], ["Sr", 0.8579, 0.5263, 0.6177], ["Sr", 0.7104, 0.2598, 0.7683], ["O", 0.3077, 0.1033, 0.9635], ["Sr", 0.398, 0.2798, 0.7393], ["Sr", 0.0288, 0.9016, 0.757], ["Sr", 0.8973, 0.9375, 0.6227], ["Sr", 0.6327, 0.0068, 0.8752], ["O", 0.748, 0.7766, 0.7485], ["O", 0.6742, 0.0517, 0.6933], ["O", 0.4264, 0.2899, 0.8513], ["O", 0.5328, 0.3043, 0.7927], ["O", 0.5012, 0.4098, 0.6262], ["Sr", 0.3189, 0.6249, 0.7673], ["Sr", 0.55, 0.4407, 0.8883], ["Zr", 0.674, 0.7333, 0.8427], ["O", 0.7174, 0.3241, 0.5854], ["O", 0.5379, 0.0146, 0.9623], ["O", 0.7183, 0.0246, 0.6248], ["Sr", 0.5766, 0.1904, 0.696], ["O", 0.2919, 0.7086, 0.6762], ["O", 0.0565, 0.2025, 0.8222], ["O", 0.0785, 0.7765, 0.6963], ["O", 0.0062, 0.0854, 0.5836], ["O", 0.9087, 0.2409, 0.8681], ["O", 0.9148, 0.6798, 0.965], ["O", 0.0274, 0.4907, 0.5851], ["O", 0.4448, 0.5004, 0.7576], ["Sr", 0.6666, 0.3631, 0.8337], ["O", 0.0052, 0.5513, 0.909], ["O", 0.76, 0.9667, 0.9087], ["O", 0.1429, 0.4925, 0.8098], ["O", 0.3217, 0.1294, 0.5852], ["O", 0.7068, 0.3217, 0.6547], ["Sr", 0.539, 0.189, 0.9329], ["Zr", 0.533, 0.8785, 0.6072], ["Sr", 0.6888, 0.9103, 0.7867], ["Sr", 0.0442, 0.6632, 0.8024], ["Sr", 0.2574, 0.273, 0.6099], ["Zr", 0.9745, 0.3312, 0.8296], ["O", 0.358, 0.3509, 0.6938], ["Sr", 0.6809, 0.5644, 0.7803], ["Zr", 0.5865, 0.6309, 0.7276], ["O", 0.0715, 0.968, 0.8555], ["O", 0.6496, 0.7003, 0.6909], ["Zr", 0.1911, 0.1633, 0.9372], ["O", 0.4771, 0.1072, 0.7438], ["O", 0.7997, 0.2978, 0.9246], ["O", 0.4247, 0.9604, 0.9066], ["Sr", 0.5253, 0.8338, 0.9333], ["Sr", 0.5454, 0.8303, 0.6709], ["O", 0.0693, 0.3155, 0.6298], ["Sr", 0.8483, 0.1225, 0.9447], ["Sr", 0.9767, 0.0789, 0.8828], ["O", 0.0907, 0.1047, 0.7313], ["O", 0.7568, 0.5649, 0.9173], ["Zr", 0.595, 0.6025, 0.6088], ["O", 0.0039, 0.0313, 0.9632]]}, "structure_after_r2scan": {"lattice_angstrom": [[9.567, 5.524, 0.0], [-9.567, 5.524, 0.0], [0.0, 0.0, 51.251]], "sites_fractional": [["Ga", 0.9983, 0.5012, 0.5508], ["Ga", 0.1615, 0.8319, 0.5397], ["Ga", 0.0009, 0.0148, 0.5512], ["Ga", 0.1681, 0.3354, 0.542], ["Ga", 0.332, 0.675, 0.5505], ["Ga", 0.3366, 0.1666, 0.5504], ["Ga", 0.49, 0.4962, 0.5483], ["Ga", 0.6592, 0.8244, 0.549], ["Ga", 0.4998, 0.9985, 0.5478], ["Ga", 0.673, 0.3348, 0.5518], ["Ga", 0.8163, 0.6569, 0.5503], ["Ga", 0.8248, 0.1596, 0.5383], ["N", 0.1619, 0.6642, 0.5347], ["N", 0.332, 0.9991, 0.5347], ["N", 0.1707, 0.1689, 0.535], ["N", 0.3271, 0.5069, 0.5343], ["N", 0.4995, 0.8333, 0.5347], ["N", 0.5027, 0.3323, 0.5368], ["N", 0.6579, 0.6613, 0.5345], ["N", 0.8287, 0.9932, 0.5349], ["N", 0.6623, 0.1674, 0.5338], ["N", 0.835, 0.5016, 0.5361], ["N", 0.9926, 0.8366, 0.5383], ["N", 0.9961, 0.3301, 0.535], ["Ga", 0.1668, 0.6638, 0.4967], ["Ga", 0.3356, 0.0023, 0.4965], ["Ga", 0.168, 0.1656, 0.497], ["Ga", 0.3351, 0.5033, 0.4966], ["Ga", 0.5001, 0.833, 0.4975], ["Ga", 0.5013, 0.3336, 0.4985], ["Ga", 0.6652, 0.6656, 0.4973], ["Ga", 0.8321, 0.9954, 0.4965], ["Ga", 0.6629, 0.1676, 0.4961], ["Ga", 0.833, 0.4999, 0.4983], ["Ga", 0.9953, 0.8328, 0.4976], ["Ga", 0.0009, 0.3357, 0.4959], ["N", 0.0, 0.5, 0.4843], ["N", 0.1667, 0.8333, 0.4843], ["N", 0.0, 0.0, 0.4843], ["N", 0.1667, 0.3333, 0.4843], ["N", 0.3333, 0.6667, 0.4843], ["N", 0.3333, 0.1667, 0.4843], ["N", 0.5, 0.5, 0.4843], ["N", 0.6667, 0.8333, 0.4843], ["N", 0.5, 0.0, 0.4843], ["N", 0.6667, 0.3333, 0.4843], ["N", 0.8333, 0.6667, 0.4843], ["N", 0.8333, 0.1667, 0.4843], ["Ga", 0.0, 0.5, 0.4461], ["Ga", 0.1667, 0.8333, 0.4461], ["Ga", 0.0, 0.0, 0.4461], ["Ga", 0.1667, 0.3333, 0.4461], ["Ga", 0.3333, 0.6667, 0.4461], ["Ga", 0.3333, 0.1667, 0.4461], ["Ga", 0.5, 0.5, 0.4461], ["Ga", 0.6667, 0.8333, 0.4461], ["Ga", 0.5, 0.0, 0.4461], ["Ga", 0.6667, 0.3333, 0.4461], ["Ga", 0.8333, 0.6667, 0.4461], ["Ga", 0.8333, 0.1667, 0.4461], ["N", 0.1667, 0.6667, 0.4336], ["N", 0.3333, 1.0, 0.4336], ["N", 0.1667, 0.1667, 0.4336], ["N", 0.3333, 0.5, 0.4336], ["N", 0.5, 0.8333, 0.4336], ["N", 0.5, 0.3333, 0.4336], ["N", 0.6667, 0.6667, 0.4336], ["N", 0.8333, 1.0, 0.4336], ["N", 0.6667, 0.1667, 0.4336], ["N", 0.8333, 0.5, 0.4336], ["N", 0.0, 0.8333, 0.4336], ["N", 1.0, 0.3333, 0.4336], ["Ga", 0.1667, 0.6667, 0.3954], ["Ga", 0.3333, 1.0, 0.3954], ["Ga", 0.1667, 0.1667, 0.3954], ["Ga", 0.3333, 0.5, 0.3954], ["Ga", 0.5, 0.8333, 0.3954], ["Ga", 0.5, 0.3333, 0.3954], ["Ga", 0.6667, 0.6667, 0.3954], ["Ga", 0.8333, 1.0, 0.3954], ["Ga", 0.6667, 0.1667, 0.3954], ["Ga", 0.8333, 0.5, 0.3954], ["Ga", 0.0, 0.8333, 0.3954], ["Ga", 1.0, 0.3333, 0.3954], ["N", 0.0, 0.5, 0.3829], ["N", 0.1667, 0.8333, 0.3829], ["N", 0.0, 0.0, 0.3829], ["N", 0.1667, 0.3333, 0.3829], ["N", 0.3333, 0.6667, 0.3829], ["N", 0.3333, 0.1667, 0.3829], ["N", 0.5, 0.5, 0.3829], ["N", 0.6667, 0.8333, 0.3829], ["N", 0.5, 0.0, 0.3829], ["N", 0.6667, 0.3333, 0.3829], ["N", 0.8333, 0.6667, 0.3829], ["N", 0.8333, 0.1667, 0.3829], ["Ga", 0.0, 0.5, 0.3447], ["Ga", 0.1667, 0.8333, 0.3447], ["Ga", 0.0, 0.0, 0.3447], ["Ga", 0.1667, 0.3333, 0.3447], ["Ga", 0.3333, 0.6667, 0.3447], ["Ga", 0.3333, 0.1667, 0.3447], ["Ga", 0.5, 0.5, 0.3447], ["Ga", 0.6667, 0.8333, 0.3447], ["Ga", 0.5, 0.0, 0.3447], ["Ga", 0.6667, 0.3333, 0.3447], ["Ga", 0.8333, 0.6667, 0.3447], ["Ga", 0.8333, 0.1667, 0.3447], ["N", 0.1667, 0.6667, 0.3323], ["N", 0.3333, 1.0, 0.3323], ["N", 0.1667, 0.1667, 0.3323], ["N", 0.3333, 0.5, 0.3323], ["N", 0.5, 0.8333, 0.3323], ["N", 0.5, 0.3333, 0.3323], ["N", 0.6667, 0.6667, 0.3323], ["N", 0.8333, 1.0, 0.3323], ["N", 0.6667, 0.1667, 0.3323], ["N", 0.8333, 0.5, 0.3323], ["N", 0.0, 0.8333, 0.3323], ["N", 1.0, 0.3333, 0.3323], ["H", 0.3333, 1.0, 0.3124], ["H", 0.1667, 0.1667, 0.3124], ["H", 0.3333, 0.5, 0.3124], ["H", 0.5, 0.8333, 0.3124], ["H", 0.6667, 0.6667, 0.3124], ["H", 0.6667, 0.1667, 0.3124], ["H", 0.8333, 0.5, 0.3124], ["H", 0.0, 0.8333, 0.3124], ["H", 1.0, 0.3333, 0.3124], ["Ga", 0.9993, 0.4964, 0.9991], ["Ga", 0.1682, 0.8345, 0.0069], ["Ga", 0.0025, 0.0085, 0.9979], ["Ga", 0.1779, 0.3333, 0.9984], ["Ga", 0.3337, 0.6743, 0.9961], ["Ga", 0.3281, 0.1568, 0.9976], ["Ga", 0.5017, 0.4995, 0.0044], ["Ga", 0.6667, 0.8306, 0.9976], ["Ga", 0.5124, 0.0034, 0.9972], ["Ga", 0.6703, 0.341, 0.9992], ["Ga", 0.847, 0.6686, 0.9979], ["Ga", 0.8364, 0.1695, 0.0083], ["N", 0.1652, 0.6645, 0.0125], ["N", 0.342, 0.9988, 0.0123], ["N", 0.1704, 0.1664, 0.0128], ["N", 0.3379, 0.5086, 0.0117], ["N", 0.5021, 0.8334, 0.0115], ["N", 0.4949, 0.3278, 0.0118], ["N", 0.6747, 0.6651, 0.0112], ["N", 0.8318, 0.9983, 0.0128], ["N", 0.6703, 0.1743, 0.013], ["N", 0.8378, 0.5022, 0.0131], ["N", 0.003, 0.8414, 0.0126], ["N", 0.0096, 0.3342, 0.0127], ["Ga", 0.1669, 0.6646, 0.0508], ["Ga", 0.3367, 0.0021, 0.0507], ["Ga", 0.1672, 0.1665, 0.05], ["Ga", 0.3329, 0.5018, 0.0502], ["Ga", 0.4998, 0.8331, 0.0493], ["Ga", 0.4987, 0.3312, 0.0504], ["Ga", 0.6691, 0.6677, 0.0501], ["Ga", 0.833, 0.9972, 0.051], ["Ga", 0.6645, 0.1674, 0.0511], ["Ga", 0.8339, 0.5006, 0.0503], ["Ga", 0.9984, 0.8345, 0.0508], ["Ga", 0.0038, 0.3357, 0.0511], ["N", 0.0, 0.5, 0.0632], ["N", 0.1667, 0.8333, 0.0632], ["N", 0.0, 0.0, 0.0632], ["N", 0.1667, 0.3333, 0.0632], ["N", 0.3333, 0.6667, 0.0632], ["N", 0.3333, 0.1667, 0.0632], ["N", 0.5, 0.5, 0.0632], ["N", 0.6667, 0.8333, 0.0632], ["N", 0.5, 0.0, 0.0632], ["N", 0.6667, 0.3333, 0.0632], ["N", 0.8333, 0.6667, 0.0632], ["N", 0.8333, 0.1667, 0.0632], ["Ga", 0.0, 0.5, 0.1013], ["Ga", 0.1667, 0.8333, 0.1013], ["Ga", 0.0, 0.0, 0.1013], ["Ga", 0.1667, 0.3333, 0.1013], ["Ga", 0.3333, 0.6667, 0.1013], ["Ga", 0.3333, 0.1667, 0.1013], ["Ga", 0.5, 0.5, 0.1013], ["Ga", 0.6667, 0.8333, 0.1013], ["Ga", 0.5, 0.0, 0.1013], ["Ga", 0.6667, 0.3333, 0.1013], ["Ga", 0.8333, 0.6667, 0.1013], ["Ga", 0.8333, 0.1667, 0.1013], ["N", 0.1667, 0.6667, 0.1138], ["N", 0.3333, 1.0, 0.1138], ["N", 0.1667, 0.1667, 0.1138], ["N", 0.3333, 0.5, 0.1138], ["N", 0.5, 0.8333, 0.1138], ["N", 0.5, 0.3333, 0.1138], ["N", 0.6667, 0.6667, 0.1138], ["N", 0.8333, 1.0, 0.1138], ["N", 0.6667, 0.1667, 0.1138], ["N", 0.8333, 0.5, 0.1138], ["N", 0.0, 0.8333, 0.1138], ["N", 1.0, 0.3333, 0.1138], ["Ga", 0.1667, 0.6667, 0.152], ["Ga", 0.3333, 1.0, 0.152], ["Ga", 0.1667, 0.1667, 0.152], ["Ga", 0.3333, 0.5, 0.152], ["Ga", 0.5, 0.8333, 0.152], ["Ga", 0.5, 0.3333, 0.152], ["Ga", 0.6667, 0.6667, 0.152], ["Ga", 0.8333, 1.0, 0.152], ["Ga", 0.6667, 0.1667, 0.152], ["Ga", 0.8333, 0.5, 0.152], ["Ga", 0.0, 0.8333, 0.152], ["Ga", 1.0, 0.3333, 0.152], ["N", 0.0, 0.5, 0.1645], ["N", 0.1667, 0.8333, 0.1645], ["N", 0.0, 0.0, 0.1645], ["N", 0.1667, 0.3333, 0.1645], ["N", 0.3333, 0.6667, 0.1645], ["N", 0.3333, 0.1667, 0.1645], ["N", 0.5, 0.5, 0.1645], ["N", 0.6667, 0.8333, 0.1645], ["N", 0.5, 0.0, 0.1645], ["N", 0.6667, 0.3333, 0.1645], ["N", 0.8333, 0.6667, 0.1645], ["N", 0.8333, 0.1667, 0.1645], ["Ga", 0.0, 0.5, 0.2027], ["Ga", 0.1667, 0.8333, 0.2027], ["Ga", 0.0, 0.0, 0.2027], ["Ga", 0.1667, 0.3333, 0.2027], ["Ga", 0.3333, 0.6667, 0.2027], ["Ga", 0.3333, 0.1667, 0.2027], ["Ga", 0.5, 0.5, 0.2027], ["Ga", 0.6667, 0.8333, 0.2027], ["Ga", 0.5, 0.0, 0.2027], ["Ga", 0.6667, 0.3333, 0.2027], ["Ga", 0.8333, 0.6667, 0.2027], ["Ga", 0.8333, 0.1667, 0.2027], ["N", 0.1667, 0.6667, 0.2152], ["N", 0.3333, 1.0, 0.2152], ["N", 0.1667, 0.1667, 0.2152], ["N", 0.3333, 0.5, 0.2152], ["N", 0.5, 0.8333, 0.2152], ["N", 0.5, 0.3333, 0.2152], ["N", 0.6667, 0.6667, 0.2152], ["N", 0.8333, 1.0, 0.2152], ["N", 0.6667, 0.1667, 0.2152], ["N", 0.8333, 0.5, 0.2152], ["N", 0.0, 0.8333, 0.2152], ["N", 1.0, 0.3333, 0.2152], ["H", 0.3333, 1.0, 0.2351], ["H", 0.1667, 0.1667, 0.2351], ["H", 0.3333, 0.5, 0.2351], ["H", 0.5, 0.8333, 0.2351], ["H", 0.6667, 0.6667, 0.2351], ["H", 0.6667, 0.1667, 0.2351], ["H", 0.8333, 0.5, 0.2351], ["H", 0.0, 0.8333, 0.2351], ["H", 1.0, 0.3333, 0.2351], ["Zr", 0.9824, 0.9793, 0.8245], ["O", 0.126, 0.0459, 0.7954], ["O", 0.1445, 0.976, 0.6397], ["Sr", 0.3007, 0.8566, 0.7247], ["Sr", 0.299, 0.0779, 0.8787], ["Sr", 0.3035, 0.2977, 0.8134], ["O", 0.5222, 0.7213, 0.862], ["O", 0.3215, 0.9857, 0.685], ["Sr", 0.8268, 0.1713, 0.6603], ["O", 0.8999, 0.9906, 0.6721], ["O", 0.1156, 0.7591, 0.761], ["O", 0.5249, 0.6167, 0.8106], ["Sr", 0.552, 0.4425, 0.6705], ["Sr", 0.9997, 0.7026, 0.8648], ["O", 0.606, 0.4573, 0.722], ["O", 0.0779, 0.6958, 0.6305], ["O", 0.5184, 0.0153, 0.5825], ["Sr", 0.0232, 0.2455, 0.7604], ["Zr", 0.8346, 0.3614, 0.8868], ["O", 0.0609, 0.2365, 0.92], ["O", 0.8119, 0.4686, 0.7715], ["Zr", 0.8382, 0.4991, 0.9409], ["O", 0.6352, 0.2828, 0.8803], ["O", 0.7881, 0.0825, 0.7596], ["Sr", 0.2057, 0.5717, 0.622], ["O", 0.7449, 0.6665, 0.6357], ["O", 0.6678, 0.3801, 0.9652], ["Sr", 0.3282, 0.6686, 0.8291], ["Sr", 0.2247, 0.8924, 0.6022], ["Sr", 0.8954, 0.2339, 0.597], ["O", 0.7627, 0.6238, 0.5841], ["O", 0.6475, 0.8049, 0.5843], ["O", 0.7275, 0.5903, 0.853], ["Sr", 0.1491, 0.4747, 0.9353], ["O", 0.9789, 0.4576, 0.9649], ["O", 0.3066, 0.6927, 0.9615], ["Sr", 0.8381, 0.8161, 0.9336], ["Sr", 0.8422, 0.7547, 0.6772], ["Sr", 0.1488, 0.0873, 0.6841], ["O", 0.4856, 0.6882, 0.6273], ["O", 0.3527, 0.2545, 0.9149], ["O", 0.6726, 0.821, 0.9631], ["Sr", 0.9395, 0.5585, 0.7313], ["Sr", 0.7959, 0.9816, 0.7177], ["Sr", 0.2178, 0.4787, 0.6964], ["O", 0.7887, 0.9319, 0.844], ["O", 0.4127, 0.8099, 0.7905], ["O", 0.2228, 0.3407, 0.9644], ["O", 0.8351, 0.8014, 0.8047], ["Zr", 0.1848, 0.8143, 0.6628], ["O", 0.4265, 0.4791, 0.5812], ["O", 0.3335, 0.7297, 0.5837], ["O", 0.0971, 0.9825, 0.9165], ["Sr", 0.2005, 0.8603, 0.9387], ["Sr", 0.5338, 0.1929, 0.6174], ["O", 0.7577, 0.2113, 0.8155], ["O", 0.4047, 0.6854, 0.7222], ["Sr", 0.2987, 0.9472, 0.7922], ["O", 0.0745, 0.4461, 0.734], ["O", 0.177, 0.7696, 0.8308], ["O", 0.3963, 0.8991, 0.6321], ["O", 0.9159, 0.459, 0.8495], ["Sr", 0.8466, 0.5217, 0.6177], ["Sr", 0.6573, 0.2125, 0.77], ["O", 0.2946, 0.098, 0.9637], ["Sr", 0.352, 0.2484, 0.7384], ["Sr", 0.9822, 0.8859, 0.76], ["Sr", 0.8918, 0.9288, 0.6232], ["Sr", 0.6357, 0.9786, 0.8711], ["O", 0.7073, 0.7533, 0.7456], ["O", 0.655, 0.0369, 0.6926], ["O", 0.4026, 0.2845, 0.8523], ["O", 0.4918, 0.2773, 0.7935], ["O", 0.4906, 0.4024, 0.6257], ["Sr", 0.2779, 0.596, 0.7633], ["Sr", 0.5366, 0.4489, 0.8871], ["Zr", 0.6657, 0.715, 0.8382], ["O", 0.7136, 0.3192, 0.5853], ["O", 0.5632, 0.0335, 0.9634], ["O", 0.7149, 0.0225, 0.6231], ["Sr", 0.5498, 0.1668, 0.6967], ["O", 0.2495, 0.6758, 0.6705], ["O", 0.0387, 0.1838, 0.8327], ["O", 0.0466, 0.754, 0.6933], ["O", 0.0039, 0.0845, 0.5835], ["O", 0.8678, 0.2182, 0.8706], ["O", 0.9156, 0.6861, 0.9643], ["O", 0.0238, 0.4831, 0.5847], ["O", 0.4017, 0.4742, 0.755], ["Sr", 0.6324, 0.3397, 0.8332], ["O", 0.9881, 0.5499, 0.9084], ["O", 0.7467, 0.9589, 0.9097], ["O", 0.0984, 0.4411, 0.8062], ["O", 0.3187, 0.1316, 0.5848], ["O", 0.6873, 0.3082, 0.6557], ["Sr", 0.5243, 0.1875, 0.933], ["Zr", 0.5279, 0.8739, 0.6074], ["Sr", 0.6479, 0.8682, 0.7823], ["Sr", 0.0011, 0.6029, 0.7999], ["Sr", 0.2387, 0.2492, 0.6134], ["Zr", 0.9395, 0.3, 0.8313], ["O", 0.3267, 0.3314, 0.6927], ["Sr", 0.6278, 0.5204, 0.7771], ["Zr", 0.5436, 0.6058, 0.7252], ["O", 0.0601, 0.9459, 0.8562], ["O", 0.6046, 0.6727, 0.6887], ["Zr", 0.1815, 0.1698, 0.9377], ["O", 0.4387, 0.0833, 0.7429], ["O", 0.7839, 0.2989, 0.925], ["O", 0.3911, 0.9515, 0.9095], ["Sr", 0.5118, 0.8418, 0.934], ["Sr", 0.5043, 0.8114, 0.6718], ["O", 0.0573, 0.3091, 0.6312], ["Sr", 0.8341, 0.126, 0.9439], ["Sr", 0.9718, 0.0786, 0.883], ["O", 0.0668, 0.0891, 0.7323], ["O", 0.7389, 0.5649, 0.9182], ["Zr", 0.5834, 0.5953, 0.609], ["O", 0.9928, 0.0371, 0.9636]]}, "definitions": "The barrier for holes is the channel's valence edge less the insulator's, and that for electrons is the insulator's conduction edge less the channel's. By our own rule, the glass's valence edge passes over one filled level for every 20 anions, which in oxides usually puts it 0.2 to 0.7 eV under the highest, and with nitrogen can put it further. Its conduction edge passes over up to as many empty levels that are spread over fewer than ten atoms.", "run_times": ["r²SCAN and HSE06 on the channel's crystal (4 atoms): 11 s on 16 vCPUs (Intel Xeon).", "melt, quench and vibrations of the glass with PET-MAD, 6 runs (99 atoms): 1,773 to 1,857 s each on 4 vCPUs (AMD EPYC).", "r²SCAN relaxation of the glass in the DFT code, 6 runs (99 atoms): 308 to 1,218 s each on 16 vCPUs (AMD EPYC, Intel Xeon).", "levels of the glass in the DFT code, once with HSE06 and twice with dielectric-dependent PBE0, 6 runs (99 atoms): 259 to 737 s each on 16 vCPUs (AMD EPYC, Intel Xeon).", "melt and quench of the insulator on the channel with PET-MAD, 10 runs (287 atoms): 1,394 to 1,712 s each on 16 vCPUs (AMD EPYC).", "r²SCAN relaxation of the stack in the DFT code, 10 runs (377 atoms): 481 to 1,239 s each on 16 vCPUs (AMD EPYC, Intel Xeon)."]}